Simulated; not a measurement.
{"formula": "K5TaO4Cl2", "space_group": "Amm2", "property": "spin–orbit splittings at the band edges", "method": {"name": "r²SCAN with spin–orbit coupling", "program": "dft", "known_error": "In our tests on 11 semiconductors with no atom heavier than tellurium, r²SCAN's split-off energies were typically 5% under the measured ones (in Carrier and Wei, arXiv:cond-mat/0403409), while its gaps are usually too narrow, and its spin splittings have had only one test against measurement (Sakano et al., arXiv:1205.3005)."}, "notes": ["The bands, and so the gap, were made self-consistent with spin–orbit coupling, with no atom moved.", "Coordinates of k are in the reciprocal axes of the conventional cell.", "The remaining notes are on the crystal's structure and ground state.", "In a wide-gap oxide of Ti, V, Nb, Ta, Mo or W, the gap in r²SCAN is typically 0 to 15% below the measured edge of absorption, by our tests."], "values": {"r²SCAN_gap_without_the_coupling_eV": 4.5, "r²SCAN_gap_with_the_coupling_eV": 4.5, "valence_top_at": "zone-boundary point k = (0, 1, 0)", "conduction_bottom_at": "Γ", "valence_spin_splitting_meV": 0, "valence_spin_splitting_coefficient_α_eV_Å": "under 0.05", "conduction_spin_splitting_meV": 0, "conduction_spin_splitting_coefficient_α_eV_Å": "under 0.05"}, "structure": {"cell": {"a": 8.32, "b": 10.207, "c": 6.541}, "sites": [["K", "2a", 0, 0, 0], ["K", "8f", 0.2916, 0.1799, 0.3861], ["Ta", "2b", 0.5, 0, 0.8998], ["O", "4c", 0.3213, 0, 0.0703], ["O", "4e", 0.5, 0.1479, 0.7315], ["Cl", "4d", 0, 0.1947, 0.6544]], "relaxed_in": "r²SCAN", "starting_structure": "a calculated one from the Alexandria database"}, "ground_state": {"method": "r²SCAN", "program": "dft", "energy_above_hull_meV_per_atom": 53, "magnetic_order": "none"}, "notes_on_the_results": {"notes": ["Without the coupling, neither edge is a threefold level that lies clear of the other bands, so no split-off energy is given.", "Spins at the valence edge: the band's two branches lie within 1 meV of each other. Near the zone-boundary point k = (0, 1, 0) they have no splitting that is linear in k, or one with a coefficient under 0.05 eV Å. The fit gives about 0.009, which is too small to be resolved here.", "Spins at the conduction edge: the band's two branches lie within 1 meV of each other. Near Γ they have no splitting that is linear in k, or one with a coefficient under 0.05 eV Å. The fit gives about 0.018, which is too small to be resolved here."]}, "run_times": {"this_property": ["r²SCAN+SOC single point with band energies (12 atoms, 45 k-points, with a search for the band edges over many further k-points): 45 s on 16 vCPUs (Intel Xeon)."]}}